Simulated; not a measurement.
{"formula": "MnPdAu2", "space_group": "I-4m2", "property": "optical response and colour of a metal", "method": {"name": "r²SCAN", "program": "dft", "known_error": "In our tests on 21 metals, its reflectance near 633 nm missed the measured one by 4 percentage points in the median, but by 19 to 28 in copper, TiN and AuAl₂, and in an earlier test by 38 in VN."}, "notes": ["The spectrum is that of independent particles, without local fields or spin–orbit coupling. The free electrons' damping isn't calculated, but taken as 0.1 eV. The transitions between bands are smeared by 0.1 eV, and their lifetimes, which would smooth peaks and dips, are left out.", "A reflectance is a flat surface's at normal incidence, and the colour is that of its mirror reflection in daylight. They and ε are means over polarisations. The film is free-standing and has that mean ε, and the sunlight is AM1.5G. The sphere is far smaller than the wavelength, and a value for a range is a mean over photon energy.", "r²SCAN puts the filled d bands of Au too high, so any transitions from them begin too low, in a true metal by some tenths of an eV. These are the figures of the magnetic order that is given, and can change much with that order. The plasma energy and colour can be far off if the moments are false.", "The lowest plasmon is taken as the first energy at which ε₁ rises through zero with an ε₂ under 2, or under 5 if that zero is sharp. The strongest peak of energy loss can lie far higher. Over 8 eV ε₁ often grazes zero, so the plasmon can be many eV wide, and another zero could have counted. Its energy hasn't been tested against measurement.", "The remaining notes are on the crystal's structure and ground state.", "r²SCAN can give a metal moments that are too large, or that the real one lacks, and can choose the wrong order."], "caution": "The crystal's structure or ground state is in some doubt; see the notes after the results.", "structure": {"cell": {"a": 4.01, "c": 8.043}, "sites": [["Mn", "2a", 0, 0, 0], ["Pd", "2c", 0, 0.5, 0.25], ["Au", "2b", 0, 0, 0.5], ["Au", "2d", 0, 0.5, 0.75]], "relaxed_in": "r²SCAN", "starting_structure": "a calculated one from the Open Quantum Materials Database"}, "values": {"unscreened_plasma_energy_of_free_electrons_eV": 6.3, "least_unscreened_plasma_energy_over_polarisations_eV": 5.67, "polarisation_of_plasmon_and_onset": "along c", "lowest_plasmon_eV": 21.82, "interband_onset_eV": null, "reflectance_percent": {"450 nm": 49, "550 nm": 52, "633 nm": 53, "650 nm": 53}, "permittivity_at_633_nm": {"ε1": -1.8, "ε2": 17}, "interband_ε2": {"0.5 eV": 32, "0.75 eV": 18, "1 eV": 17, "1.25 eV": 14, "1.5 eV": 18, "2 eV": 16, "3 eV": 15, "5 eV": 5.0}, "plasmonic_quality_−ε1/ε2_at_633_nm": 0.11, "colour_CIELAB": {"L*": 77, "a*": -1, "b*": 2, "C*": 2}, "sunlight_absorbed_by_an_opaque_piece_percent": 39, "daylight_through_a_10_nm_film_percent": 27, "width_of_hyperbolic_range_eV": 0.0, "absorption_of_a_small_sphere_in_water_um2_per_um3": {"400 to 700 nm": 17, "700 to 1350 nm": 6.6}, "mean_interband_ε2_from_800_to_2500_nm": 18}, "ground_state": {"method": "r²SCAN", "program": "dft", "energy_above_hull_meV_per_atom": 0, "magnetic_order": "ferromagnetic", "kind_of_order_is_decided_in_this_method": false}, "notes_on_the_results": {"notes": ["The free electrons' plasma energy is 6.30 eV (5.7 across c and 7.4 along c). The plasmon is given for light polarised along c, where the crystal conducts best. That polarisation's ε₁ first rises through zero at 2.08 eV, but with an ε₂ of 12 that is too damped to count as a plasmon. The lowest zero that is sharp, or has little loss, is the plasmon at 21.82 eV.", "Up to 8 eV, the mean ε₂ of the transitions between bands has local peaks of 32 at 0.5 eV and 20 at 1.6 eV. For light polarised along c, the ε₂ of the transitions between bands is already over 1 at 0.3 eV, the lowest energy that is looked at, so no onset is given. A clear window, in which it stays under 1 just above the plasmon, is looked for only where the plasmon lies under 5 eV.", "At 633 nm, depending on the polarisation, it reflects 55% across c and 47% along c, a contrast of 8 points.", "The absorption of a small sphere of it in water has no strong, clear peak between 0.5 and 5 eV, but rises to 98 μm² per μm³ by 5 eV. The sphere's plasmon needs ε₁ near −3.5 and a small ε₂.", "From 2.09 eV to 2.99 eV, ε₁ is negative for one polarisation and positive for another, and that is the widest of several such stretches. But to count as hyperbolic it has to be larger in size than ε₂ in both, and no such range is 0.05 eV wide. Within that stretch it comes nearest at 2.80 eV, where ε is −2.2 + 14i across c and 2.5 + 14i along c.", "The remaining notes are on the crystal's structure and ground state.", "The magnetic order is undecided, since the lowest states are too close to rank with confidence."]}, "run_times": {"this_property": ["r²SCAN single point with independent-particle optics (4 atoms, 3,456 k-points, 70 bands, k·p interpolation between the k-points, spin-polarised): 3.5 min on 4 vCPUs (AMD EPYC)."]}}